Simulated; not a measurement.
{"formula": "In3SiF7", "space_group": "Cm", "property": "Seebeck coefficient against doping and temperature", "of": {"carriers": "holes"}, "method": {"name": "Boltzmann equation at a constant relaxation time, on HSE06's bands with spin–orbit coupling, as our own script fitted them to its levels and r²SCAN's", "program": "The DFT code and BoltzTraP2 26.3.1", "known_error": "In our only tests with gaps over 1 eV in r²SCAN, on three oxides and TiCoSb, whose gaps reach 2.2 eV, it fell short of all 14 measured coefficients, typically by a third."}, "notes": ["BoltzTraP2 interpolated the bands from 579 k-points that symmetry leaves distinct, and misses further points near the edges by about 1 meV.", "Each mass is that of one parabolic band with as many holes and the same conductivity or Seebeck coefficient.", "The values without an axis are for grains of all orientations side by side. In so low a symmetry the axes are the conductivity's principal ones, which are found anew at each doping and temperature.", "While one sign of carrier conducts, the coefficient depends on how the relaxation time changes with energy, and not on its length. The second set of values has scattering in proportion to the density of states, which in doped crystals missed measurements by more, nearly always falling short, and sometimes had the wrong sign.", "The highest power factor is sought among the dopings of 10¹⁷ to 10²¹ per cm³ that give the coefficient the carriers' own sign, and leave the Fermi level within 0.5 eV of the gap.", "Doping only moves the Fermi level in the static crystal's bands, which is crude at 10²¹ per cm³. Phonon drag and polarons are left out, and whether the crystal can be so doped or so heated isn't calculated.", "The remaining notes are on the crystal's structure and ground state.", "The gap of a halide in r²SCAN+rVV10 is typically 25 to 35% too narrow, by our tests."], "structure": {"cell": {"a": 7.763, "b": 7.684, "c": 6.874, "beta": 116.73}, "sites": [["In", "2a", 0, 0, 0], ["In", "4b", 0.0281, 0.2422, 0.5516], ["Si", "2a", 0.5291, 0, 0.1073], ["F", "2a", 0.0543, 0, 0.3566], ["F", "2a", 0.3946, 0, 0.2496], ["F", "2a", 0.6687, 0, 0.9796], ["F", "4b", 0.1719, 0.3427, 0.2835], ["F", "4b", 0.3864, 0.1563, 0.9444]], "relaxed_in": "r²SCAN+rVV10", "starting_structure": "a calculated one from the Alexandria database"}, "values": {"net_doping_per_cm3": [1e+18, 1e+19, 1e+20, 1e+21], "seebeck_coefficient_microvolt_per_K": {"300 K": [639, 441, 243, 63], "600 K": [698, 500, 302, 108], "900 K": [732, 533, 335, 138]}, "seebeck_coefficient_with_scattering_by_density_of_states_microvolt_per_K": {"300 K": [629, 431, 235, 55], "600 K": [687, 489, 290, 94], "900 K": [716, 518, 319, 120]}, "seebeck_coefficient_by_axis_microvolt_per_K": {"best conducting": {"300 K": [639, 440, 242, 62], "600 K": [698, 499, 301, 107], "900 K": [729, 531, 332, 135]}, "second": {"300 K": [640, 442, 244, 63], "600 K": [698, 499, 301, 105], "900 K": [730, 532, 333, 136]}, "third": {"300 K": [647, 449, 251, 75], "600 K": [721, 523, 326, 143], "900 K": [777, 579, 381, 195]}}, "conductivity_over_relaxation_time_1e18_per_ohm_m_s": {"300 K": [0.027, 0.27, 2.6, 25], "600 K": [0.025, 0.25, 2.5, 23], "900 K": [0.023, 0.23, 2.3, 21]}, "conductivity_over_relaxation_time_by_axis_1e18_per_ohm_m_s": {"best conducting": {"300 K": [0.049, 0.49, 4.8, 45], "600 K": [0.046, 0.46, 4.5, 42], "900 K": [0.042, 0.42, 4.2, 38]}, "second": {"300 K": [0.028, 0.28, 2.8, 27], "600 K": [0.027, 0.27, 2.7, 25], "900 K": [0.025, 0.25, 2.5, 23]}, "third": {"300 K": [0.0025, 0.025, 0.25, 2.6], "600 K": [0.0026, 0.026, 0.26, 2.8], "900 K": [0.0028, 0.028, 0.28, 3.1]}}, "fermi_level_below_the_valence_band_top_eV": {"300 K": [-0.14, -0.08, -0.01, 0.11], "600 K": [-0.32, -0.2, -0.07, 0.1], "900 K": [-0.51, -0.33, -0.15, 0.08]}, "conductivity_mass_in_electron_masses": {"300 K": [1.1, 1.1, 1.1, 1.1], "600 K": [1.1, 1.1, 1.1, 1.2], "900 K": [1.2, 1.2, 1.2, 1.3]}, "seebeck_mass_in_electron_masses": {"300 K": [3.1, 3.1, 3.0, 2.1], "600 K": [2.4, 2.4, 2.4, 2.0], "900 K": [2.1, 2.1, 2.1, 1.8]}, "highest_power_factor_over_relaxation_time_1e10_W_per_m_K2_s": {"300 K": 18, "600 K": 33, "900 K": 43}, "doping_at_that_power_factor_per_cm3": {"300 K": 2e+20, "600 K": 4e+20, "900 K": 6e+20}, "seebeck_coefficient_at_that_power_factor_microvolt_per_K": {"300 K": 169, "600 K": 174, "900 K": 180}, "gap_of_these_bands_eV": 2.57}, "ground_state": {"method": "r²SCAN+rVV10", "program": "dft", "energy_above_hull_meV_per_atom": 32, "magnetic_order": "none"}, "notes_on_the_results": {"notes": ["The bands are r²SCAN's, corrected by a fit to HSE06's own levels at 43 k-points. Near the edges the fit misses a point that is left out of it by about 1 meV, on average.", "The bands have a gap of 2.57 eV, against a gap of 2.15 eV in r²SCAN with spin–orbit coupling.", "Within 0.3 eV of their top, the valence bands have maxima at the zone-boundary point k = (0.5, 0.5, 0) (one valley). Here k is in the reciprocal axes of the conventional cell. Valleys with a barrier of under 15 meV between them count as one."]}, "run_times": {"this_property": ["r²SCAN single point, 2 runs (11 atoms): 8 s (45 k-points) and 19 s (210 k-points) on 4 vCPUs (AMD EPYC).", "r²SCAN single point with band energies (11 atoms, 45 k-points, bands at 110 k-points): 8 s on 16 vCPUs (AMD EPYC).", "r²SCAN single point with band energies, 2 runs (11 atoms, 45 k-points): 14 s (bands at 30 k-points) and 17 s (bands at 50 k-points) on 4 vCPUs (AMD EPYC).", "r²SCAN+SOC single point with band energies, 7 runs (11 atoms, 45 k-points): from 11 s (bands at 10 k-points) to 53 s (bands at 146 k-points) on 16 vCPUs (Intel Xeon), summing to 4.0 min.", "Gaussian-process model of a hybrid's correction to the bands, 3 runs: 1 to 2 s each on 4 vCPUs (AMD EPYC), summing to 4 s.", "HSE06+SOC single point with band energies, 2 runs (11 atoms, 3×3×3 k-mesh, light settings): 2.3 min (bands at 15 k-points) and 4.0 min (bands at 18 k-points) on 16 vCPUs (Intel Xeon).", "BoltzTraP2, band interpolation and Boltzmann transport (11 atoms, 8 bands, 579 irreducible k-points): 7 s on 4 vCPUs (AMD EPYC).", "BoltzTraP2, band interpolation and search for valleys (11 atoms, 8 bands, 579 irreducible k-points): 4 s on 4 vCPUs (AMD EPYC).", "Together these used 2.8 vCPU-hours."]}}